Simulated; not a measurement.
{"formula": "LaVI5O16", "space_group": "P2_1/c", "property": "relaxed structure and ground state", "method": {"name": "r²SCAN+D3", "program": "dft", "in_general": "The crystal is relaxed with density functional theory in a plane-wave PAW code, using r²SCAN+D3, with spin. That is r²SCAN, a meta-GGA functional, with the D3(BJ) correction for dispersion forces. DFT starts from a learned potential's guess (PET-MAD or PET-OMat) where that lies near the starting structure, and from the starting structure too where the guess goes far. A few collinear magnetic orders are tried wherever a moment survives, and the relaxation keeps the starting symmetry unless such an order lowers it. All this is at 0 K, for perfectly ordered crystals, without zero-point energy, spin–orbit coupling or a Hubbard U. D3 adds an attraction between pairs of atoms, whose strength goes by their elements and their numbers of neighbours. It is used with Becke–Johnson damping and without its three-body term. D4 has one, but its pair terms differ too, since they depend on charges and have other fitted numbers. In the binding between layers, chains or molecules, that difference outweighed the triples in about half of 38 crystals that we compared. For some elements the pairs' strength can change abruptly with the number of neighbours, which put steps of up to 75 meV per atom in the energies of their measured crystals as we scaled the cells. Such steps turned up with Cr, Mn, Fe, Co, Ni, Ge, Mo, Tc, Ru, Pd, In, Sn, W, Re, Tl and Pb, though seldom with some of them."}, "caution": "Some of these results are doubtful; see the notes after them.", "values": {"volume_Å3_per_atom": 15.19, "density_g_per_cm3": 5.14, "formation_energy_eV_per_atom": -1.062, "band_gap_eV": 1.5, "least_direct_gap_eV": 1.5, "magnetic_order": "ferromagnetic", "net_spin_moment_μB_per_formula_unit": 1.0, "largest_atomic_spin_moment_μB": 0.71}, "structure": {"cell": {"a": 7.453, "b": 18.014, "c": 12.589, "beta": 124.24}, "sites": [["La", "4e", 0.0161, 0.2343, 0.2609], ["V", "4e", 0.4969, 0.5012, 0.7686], ["I", "4e", 0.0201, 0.5044, 0.2407], ["I", "4e", 0.1243, 0.6301, 0.5496], ["I", "4e", 0.322, 0.3245, 0.1021], ["I", "4e", 0.3407, 0.6627, 0.0661], ["I", "4e", 0.4659, 0.123, 0.0656], ["O", "4e", 0.0026, 0.0938, 0.2034], ["O", "4e", 0.0516, 0.1768, 0.4542], ["O", "4e", 0.0979, 0.053, 0.8773], ["O", "4e", 0.1686, 0.6585, 0.8931], ["O", "4e", 0.2087, 0.6981, 0.4783], ["O", "4e", 0.2162, 0.6821, 0.6937], ["O", "4e", 0.2574, 0.1949, 0.979], ["O", "4e", 0.2753, 0.2231, 0.7107], ["O", "4e", 0.2872, 0.0785, 0.6331], ["O", "4e", 0.3094, 0.5224, 0.2986], ["O", "4e", 0.3131, 0.5628, 0.0842], ["O", "4e", 0.3149, 0.5165, 0.8003], ["O", "4e", 0.3515, 0.088, 0.1528], ["O", "4e", 0.3439, 0.6853, 0.3084], ["O", "4e", 0.3585, 0.5692, 0.6114], ["O", "4e", 0.3967, 0.1653, 0.4122]], "relaxed_in": "r²SCAN+D3", "starting_structure": "a measured one from the Crystallography Open Database", "before_relaxation": {"space_group": "P2_1/c", "cell": {"a": 7.562, "b": 18.102, "c": 12.624, "beta": 124.26}, "sites": [["La", "4e", 0.0119, 0.2338, 0.2602], ["V", "4e", 0.4961, 0.5013, 0.7682], ["I", "4e", 0.0297, 0.5051, 0.2408], ["I", "4e", 0.1288, 0.6293, 0.5518], ["I", "4e", 0.3129, 0.3264, 0.1024], ["I", "4e", 0.3457, 0.6629, 0.0658], ["I", "4e", 0.4579, 0.1247, 0.0631], ["O", "4e", 0.0091, 0.0928, 0.2105], ["O", "4e", 0.0487, 0.1763, 0.4525], ["O", "4e", 0.0943, 0.0515, 0.8741], ["O", "4e", 0.1725, 0.6612, 0.8931], ["O", "4e", 0.2021, 0.6964, 0.4763], ["O", "4e", 0.2177, 0.6822, 0.6935], ["O", "4e", 0.25, 0.1943, 0.9741], ["O", "4e", 0.267, 0.2214, 0.7094], ["O", "4e", 0.2819, 0.0786, 0.6346], ["O", "4e", 0.3116, 0.5223, 0.3], ["O", "4e", 0.318, 0.5646, 0.0859], ["O", "4e", 0.3306, 0.5186, 0.8061], ["O", "4e", 0.3479, 0.0881, 0.1507], ["O", "4e", 0.3518, 0.6863, 0.3128], ["O", "4e", 0.359, 0.57, 0.6107], ["O", "4e", 0.3959, 0.1667, 0.412]]}}, "measured": ["The calculation began from the structure of COD 7026263 (Sun et al., Dalton Transactions, 2010, doi:10.1039/c0dt00305k)."], "notes_on_the_results": {"notes": ["Relaxed LaVI₅O₁₆: space group P2_1/c, 92 atoms in the primitive cell, 15.19 Å³ per atom, 5.14 g/cm³", "Neighbours: La has 9 O at 2.47 to 2.67 Å. V has 6 O (1 at 1.64 and 5 at 1.95 to 2.09 Å) [VO₆ octahedron, uneven bonds, angles 76 to 103°]. I1 has 4 O (2 at 1.80, 1 at 1.88 and 1 at 2.28 Å) [IO₃ trigonal pyramid]. I2, I3 and I4 have 3 O at 1.80 to 1.84 Å [IO₃ trigonal pyramid]. I5 has 4 O (1 at 1.80, 2 at 1.84 and 1 at 2.41 Å) [IO₃ trigonal pyramid]. O1, O2, O4, O5, O6, O7, O8, O14 and O16 have 1 I at 1.80 to 1.84 Å and 1 La at 2.47 to 2.67 Å. O3 has 1 I at 1.80 Å. O9, O11, O13 and O15 have 1 I at 1.82 to 1.84 Å and 1 V at 1.95 to 2.05 Å (I–O–V 118 to 130°). O10 has 2 I at 1.88 and 2.41 Å and 1 V at 2.09 Å. O12 has 1 V at 1.64 Å and 1 I at 2.28 Å (V–O–I 150°).", "DFT ends in this structure both from the starting structure and from a learned potential's guess.", "Formation energy: −1.062 eV per atom, from double hcp La (space group P6_3/mmc), bcc V (space group Im-3m), solid I₂ (space group Cmce) and O₂ molecules.", "Magnetism: undecided, since a doubled cell would be over our limit of 160 atoms, and so no order that alternates from cell to cell was tried. The results here are for the lowest order that was found without doubling the cell, which is ferromagnetic, with a net moment of 1.00 μB per formula unit (μ₀M = 0.033 T). There too, the lowest states are too close to rank with confidence. The moments within atomic spheres, whose radii are about 0.4 of each atom's shortest bond and so grow with it, are V 0.71, O12 −0.09 μB.", "This is the lowest state found from six collinear starts. On the structure relaxed from parallel spins, rougher runs with fewer k-points give the states these energies in meV per V, by the share of V–V pairs that are opposed: parallel, 0; none at 5.80 Å and all at 9.02 Å, 0.0; half at 5.80 Å and half at 9.02 Å, +0.1; all at 5.80 Å and all at 9.02 Å, +0.2. With the full k-points, and relaxed only where that promised a gain, the best other state lies within 0.1 meV per V of it. The list leaves out further states, from +0.2 up.", "Band gap (r²SCAN+D3): 1.50 eV, direct, at a point near k = (0.4, 0.08, −0.68). Both edges belong to the majority spin. The valence bands are as high at the zone-boundary point k = (0.5, 0, −0.5), to within 0.01 eV. Here k is in the reciprocal axes of the conventional cell."]}, "run_times": {"this_calculation": ["The learned potential PET-OMat, first guess at the structure, which DFT may not use (92 atoms): 17 s on 4 vCPUs (Intel Xeon).", "r²SCAN+D3 single point, 11 runs (92 atoms): from 46 s (6 k-points, light settings) to 6.7 min (24 k-points, spin-polarised) on 16 vCPUs (Intel Xeon), summing to 21 min.", "r²SCAN+D3 relaxation, 2 runs (92 atoms, 6 k-points, spin-polarised, 9 steps): 2.5 to 3.4 min each on 16 vCPUs (Intel Xeon).", "r²SCAN+D3 single point with band energies, 3 runs (92 atoms, 24 k-points, spin-polarised): from 3.6 min (bands at 30 k-points) to 5.9 min (bands at 32 k-points) on 16 vCPUs (Intel Xeon), summing to 15 min.", "s-dftd3, D3 dispersion energies at several volumes (92 atoms): 1 s on 4 vCPUs (Intel Xeon).", "Together these used 11 vCPU-hours."]}}